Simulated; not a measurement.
{"formula": "BaMgHgF6", "space_group": "Imma", "property": "effective masses", "method": {"name": "r²SCAN without spin–orbit coupling or phonons, as the bare bands' conductivity masses, averaged over each edge's carriers at 300 K", "program": "The DFT code and BoltzTraP2 26.3.1", "known_error": "We have no test on bands as narrow as its holes', whose masses depend strongly on the functional, and whose real carriers often hop as small polarons, while in our tests the electrons' masses of 12 semiconductors were 8% off HSE06's."}, "notes": ["A carrier's mass is the harmonic mean over directions.", "The distance to the next band is the least at one k-point, among the states within 0.1 eV of the edge.", "Spin–orbit coupling on its heavy atoms can change the masses markedly.", "Values are capped at 50 mₑ. A heavier mass is only rough, and the interpolation's noise can make it far too light.", "Coordinates of k are in the reciprocal axes of the conventional cell.", "The remaining notes are on the crystal's structure and ground state.", "The gap of a halide in r²SCAN is typically 25 to 35% too narrow, by our tests.", "With spin–orbit coupling a gap in r²SCAN is usually too narrow, so it needn't be nearer the real one than the gap without."], "structure": {"cell": {"a": 7.155, "b": 7.239, "c": 10.155}, "sites": [["Ba", "4e", 0, 0.25, 0.5813], ["Mg", "4c", 0.25, 0.25, 0.25], ["Hg", "4a", 0, 0, 0], ["F", "4e", 0, 0.25, 0.1712], ["F", "4e", 0, 0.25, 0.8651], ["F", "16j", 0.1985, 0.0595, 0.3825]], "relaxed_in": "r²SCAN", "starting_structure": "a calculated one from the Alexandria database"}, "values": {"electron_mass_mₑ": 0.69, "electron_masses_by_direction_mₑ": {"along b": 0.62, "along a": 0.7, "along c": 0.77}, "electron_density_of_states_mass_mₑ": 0.68, "effective_density_of_conduction_states_at_300_K_per_cm3": 1.4e+19, "conduction_bottom_at": "Γ", "distance_to_the_next_conduction_band_eV": 1.81, "hole_mass_mₑ": 3.4, "hole_masses_by_direction_mₑ": {"along b": 2.2, "along a": 2.4, "along c": "over 50"}, "hole_density_of_states_mass_mₑ": 6.7, "effective_density_of_valence_states_at_300_K_per_cm3": 4.4e+20, "valence_top_at": "near k = (0.5, 0, 0)", "distance_to_the_next_valence_band_eV": 0.14}, "ground_state": {"method": "r²SCAN", "program": "dft", "energy_above_hull_meV_per_atom": 38, "magnetic_order": "none"}, "notes_on_the_results": {"notes": ["Holes, whose edge lies at a point near k = (0.5, 0, 0): 2.16 mₑ along b, 2.43 along a and 530 along c, with a harmonic mean of 3.43. Their density-of-states mass, with all bands and valleys, is 6.70 mₑ. At the edge's own wavevector, the next band lies 0.41 eV lower. Among the states within 0.1 eV of the edge, that vertical distance falls to about 0.14 eV."]}, "run_times": {"this_property": ["r²SCAN single point with band energies, 2 runs (18 atoms, 48 k-points): 13 s (bands at 1 k-point) and 24 s (bands at 38 k-points) on 4 vCPUs (Intel Xeon).", "r²SCAN single point with band energies, 4 runs (18 atoms, 48 k-points): from 17 s (bands at 143 k-points) to 29 s (bands at 320 k-points) on 16 vCPUs (Intel Xeon), summing to 96 s.", "BoltzTraP2, band interpolation and Boltzmann transport (18 atoms, 6 bands, 382 irreducible k-points): 9 s on 4 vCPUs (AMD EPYC).", "Together these used 29 vCPU-minutes."]}}